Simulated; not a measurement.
{"material": "amorphous W₅₂Zr₄₈", "nominal_atomic_percent": {"W": 52.0, "Zr": 48.0}, "how_its_cells_were_made": "The learned potential PET-MAD-S 1.6 cooled 6 melts of about 100 atoms (starting temperature 2500 to 2900 K) at 20 to 23 K/ps, with its pressure corrected to DFT's, to 45% of their starting temperature, and then to 300 K in a few ps. VASP, in r²SCAN at one k-point, without spin, then relaxed each glass's atoms and volume at 0 K. So fast a quench leaves more disorder than a real glass has, and the composition may really crystallise or unmix.", "cell": "Number 3 of 6. One cell's values scatter about the glass's.", "atoms_in_the_cell": {"W": 52, "Zr": 48}, "structure": {"method": "A learned potential's quench, relaxed in r²SCAN by VASP.", "cubic_cell_side_angstrom": 12.513, "positions_angstrom": {"W": [[11.06, 12.02, 0.82], [7.26, 5.57, 4.51], [2.07, 7.55, 12.4], [11.24, 6.4, 8.03], [4.97, 10.28, 6.87], [1.96, 7.3, 3.87], [8.0, 9.51, 6.93], [7.32, 1.37, 5.38], [1.86, 9.42, 9.97], [11.13, 3.11, 3.72], [12.37, 1.18, 2.32], [9.86, 3.0, 10.57], [0.17, 3.78, 1.58], [9.8, 2.37, 5.91], [0.12, 6.58, 1.24], [9.35, 9.98, 1.98], [3.73, 0.65, 8.13], [11.98, 9.31, 0.87], [8.29, 3.28, 3.63], [6.07, 7.97, 6.27], [2.6, 5.25, 5.39], [11.14, 4.78, 12.22], [7.59, 3.87, 6.4], [10.52, 8.43, 6.48], [5.78, 1.13, 9.78], [6.48, 12.22, 7.42], [2.47, 10.8, 6.83], [9.91, 10.28, 4.69], [11.9, 10.94, 3.14], [0.94, 9.36, 5.12], [10.18, 0.29, 10.83], [9.84, 4.07, 7.99], [5.28, 6.37, 8.83], [8.39, 11.98, 0.46], [5.1, 5.15, 6.7], [0.29, 10.81, 11.49], [3.13, 3.08, 6.7], [1.74, 11.88, 4.15], [0.31, 8.74, 8.01], [5.4, 2.52, 12.12], [7.26, 6.82, 10.67], [6.4, 8.79, 8.94], [9.64, 5.74, 10.16], [1.34, 12.03, 1.13], [11.25, 10.59, 9.34], [7.79, 1.6, 11.46], [5.63, 2.37, 7.29], [10.04, 10.11, 11.7], [1.63, 0.91, 6.59], [0.34, 6.83, 6.02], [5.81, 12.23, 12.19], [0.21, 5.27, 3.8]], "Zr": [[6.26, 10.28, 1.98], [9.4, 8.53, 9.46], [1.81, 4.76, 11.77], [3.31, 10.27, 12.27], [6.99, 11.09, 4.69], [7.06, 4.11, 9.52], [12.18, 4.35, 9.65], [4.35, 0.39, 5.24], [2.06, 5.87, 8.55], [0.03, 1.78, 11.8], [10.11, 5.47, 5.36], [4.99, 5.38, 11.84], [4.57, 10.89, 9.6], [0.09, 3.8, 6.48], [1.6, 2.48, 9.1], [1.2, 12.04, 9.24], [5.96, 4.34, 1.98], [3.17, 0.7, 11.28], [7.1, 7.05, 1.56], [12.16, 11.09, 6.64], [11.4, 1.39, 8.32], [2.82, 5.15, 2.24], [9.91, 5.34, 2.31], [5.05, 3.4, 4.44], [9.41, 0.36, 3.39], [4.83, 6.71, 4.07], [2.9, 2.38, 1.22], [6.89, 9.41, 11.86], [4.06, 7.87, 10.5], [9.69, 7.46, 0.15], [3.94, 9.77, 4.35], [8.27, 8.07, 4.28], [8.35, 1.64, 8.41], [4.33, 7.77, 1.3], [11.87, 0.8, 5.13], [3.95, 12.2, 2.13], [12.22, 7.51, 10.78], [8.04, 4.52, 12.45], [9.33, 11.91, 6.87], [1.84, 9.46, 2.28], [6.69, 1.3, 2.12], [4.09, 3.57, 9.53], [11.39, 8.0, 3.5], [9.84, 2.28, 1.01], [1.79, 2.57, 4.05], [8.13, 6.52, 7.54], [7.87, 11.36, 9.86], [3.2, 7.96, 6.89]]}}, "density": {"method": "The volume that VASP's r²SCAN gave after the learned potential's quench.", "known_error": "Against 31 measured amorphous metals it was 3% high on average, and its root-mean-square error in a change was 9%.", "g_per_cm3": 11.8}, "resistivity": {"method": "Calculated by the Kubo–Greenwood formula, in r²SCAN without spin, by our plane-wave PAW DFT code, at 500 eV on a shifted 3×3×3 mesh. The formula's delta function is broadened to a half-width of 0.1 eV at 1/e of its height. The conductivity is averaged over the axes. The structure is VASP's relaxed one, with no thermal motion, so the temperature enters only by the Fermi function. Spin–orbit coupling, localisation beyond the cell, and a real sample's impurities, voids and surfaces are left out.", "known_error": "It narrowly missed our bar on 93 measured amorphous metals with under 40% of Mn, Fe and Co. It was about 10% low on average, and the root-mean-square error of the logarithm was 26% (32% among films), against 53% for one constant. By a split made afterwards, the 71 that are based on transition metals give 21% against 28%, with 83% of clearly different pairs in the right order, where our bar is 85%. All ten that measure over 300 µΩ cm came out at 0.4 to 0.7 of that. Only one of the 93 held nitrogen, and none was a boride or phosphide of an early transition metal.", "cautions": ["Some of these results are doubtful; see the notes after them."], "at_300_k_microohm_cm": 164.0, "at_other_broadenings_microohm_cm": {"0.05 eV": 180.0, "0.2 eV": 150.0, "0.4 eV": 144.0}, "notes_on_the_results": {"cautions": ["In this cell, the program found no broadening at which the conductivity is level at 300 K.", "Among the checked alloys that were calculated at 100 to 200 µΩ cm, one constant did as well as this method (22%), so a small difference from another such alloy may not be real."]}}, "density_of_states": {"method": "Our sums over the same levels, in r²SCAN without spin, by our plane-wave PAW DFT code, each broadened by exp(−x²/s²) with s = 0.15 eV, and counting both spins.", "known_error": "It wasn't checked against measurements. A measured Sommerfeld coefficient is larger than the bare one, by the electrons' coupling to vibrations and spins.", "at_the_fermi_level_per_ev_and_atom": 0.81}, "run_times": ["r²SCAN ground state and Kubo–Greenwood sums in our DFT code (100 atoms): 380 s on 16 vCPUs (AMD EPYC)."]}